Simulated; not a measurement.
{"formula": "Zr4NiSn", "space_group": "P4/mcc", "property": "Mössbauer parameters", "of": {"nucleus": "119Sn"}, "method": {"name": "r²SCAN", "program": "dft", "known_error": "In our tests its isomer shifts missed 27 measured ones by 0.12 mm/s on average, and its splittings were typically a quarter off, and too large for tin(II)."}, "notes": ["The parameters are for atoms at rest. Velocities are for the γ ray of 23.87 keV. The splitting has the sign of eQVzz, for the excited level's tabulated quadrupole moment Q of −132 mb (Stone, IAEA, INDC(NDS)-0833, 2021).", "The hyperfine field rests on the calculated magnetic order, leaves out its orbital and dipolar parts, and isn't given as a value. At Sb in Pd₂MnSb it was 15% too large (Phys. Rev. C 13, OSTI 7362589).", "The isomer shift is against CaSnO₃ or SnO₂, from the density at the nucleus by a straight line that is fitted to the measured shifts of 27 sites. How well it ranks similar crystals hasn't been tested.", "Spin–orbit coupling is left out, which can move the gradients at and beside Sn. In our tests it moved some heavy elements' by next to nothing, and Bi's in Bi₂Se₃ by over half.", "The gradients are those of the magnetic state, whose order, uneven filling of the orbitals or slight distortion can give a site a gradient or an asymmetry that the structure's symmetry forbids."], "caution": "The crystal's structure or ground state is in some doubt; see the notes after the results.", "values": {"sites": {"Sn": {"isomer_shift_mm_per_s": 1.74, "quadrupole_splitting_mm_per_s": -1.5, "Vzz_1e21_V_per_m2": 18.1, "asymmetry": 0, "Vzz_axis": "along c (towards a neighbouring Sn)", "contact_hyperfine_field_T": null}}}, "structure": {"cell": {"a": 6.693, "c": 5.593}, "sites": [["Zr", "8m", 0.1412, 0.3246, 0], ["Ni", "2a", 0, 0, 0.25], ["Sn", "2c", 0.5, 0.5, 0.25]], "relaxed_in": "r²SCAN", "starting_structure": "a calculated one from the Alexandria database"}, "ground_state": {"method": "r²SCAN", "program": "dft", "energy_above_hull_meV_per_atom": 87, "magnetic_order": "ferromagnetic", "kind_of_order_is_decided_in_this_method": false}, "notes_on_the_results": {"notes": ["At Sn the calculation gives a contact hyperfine field of +0.5 T, counted as positive along the crystal's net spin moment.", "By Löwdin's projections, Sn's valence shell holds 1.29 s and 3.17 p electrons, of which the p orbital along the axis of Vzz holds 0.85 electrons, and the two across it 1.16 each on average. These counts move charge from anions to cations, so they compare only between sites with like neighbours, and to about 0.03 electron. In our tests such counts followed large changes of a gradient, but not always those of about 10%. In a few test crystals an s electron was worth about +3.6 mm/s of shift, and a p electron −0.4.", "The remaining notes are on the crystal's structure and ground state.", "The magnetic order is undecided, since the lowest states are too close to rank with confidence. DFT often gives a metal weak moments that the real one lacks, so this one's may not be real."]}, "run_times": {"this_property": ["r²SCAN single point with electric field gradients, 2 runs (12 atoms, spin-polarised): 23 s (360 k-points) and 2.0 min (768 k-points) on 16 vCPUs.", "r²SCAN single point (12 atoms, 360 k-points, spin-polarised): 43 s on 16 vCPUs (AMD EPYC).", "Together these used 49 vCPU-minutes."]}}